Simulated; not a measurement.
{"formula": "SrIn2Al2", "space_group": "I4/mmm", "property": "electric field gradients and quadrupole couplings", "method": {"name": "r²SCAN", "program": "dft", "known_error": "In our tests on 74 crystals, 83 quadrupole couplings of various elements lay typically 10% from the measured ones, and within 25% four times in five, though small ones can be far off."}, "notes": ["The gradients are for atoms at rest. Vzz is the tensor's principal value of largest size. A coupling is the size of eQVzz/h, for the isotope's tabulated quadrupole moment Q (Stone, IAEA, INDC(NDS)-0833, 2021).", "Spin–orbit coupling is left out, which can move the gradients at and beside In. In our tests it moved some heavy elements' by next to nothing, and Bi's in Bi₂Se₃ by over half."], "caution": "Some of these results are doubtful; see the notes after them.", "structure": {"cell": {"a": 4.632, "c": 11.83}, "sites": [["Sr", "2a", 0, 0, 0], ["In", "4e", 0, 0, 0.3811], ["Al", "4d", 0, 0.5, 0.25]], "relaxed_in": "r²SCAN", "starting_structure": "a calculated one from the Alexandria database"}, "values": {"sites": {"Sr": {"Vzz_1e21_V_per_m2": 1.59, "asymmetry": 0.0, "isotope": "87Sr", "quadrupole_coupling_size_MHz": 11.8, "highest_NQR_line_MHz": 1.96}, "In": {"Vzz_1e21_V_per_m2": null}, "Al": {"Vzz_1e21_V_per_m2": -1.62, "asymmetry": 0.0, "Vzz_axis": "along c", "isotope": "27Al", "quadrupole_coupling_size_MHz": 5.73, "highest_NQR_line_MHz": 1.72}}}, "ground_state": {"method": "r²SCAN", "program": "dft", "energy_above_hull_meV_per_atom": 74, "magnetic_order": "none"}, "notes_on_the_results": {"notes": ["In 10²¹ V/m², Vzz comes out as +0.15 (asymmetry 0.00) at In. That isn't given as a value, since it changes much with the k-points.", "By Löwdin's projections, Al's p orbital along the axis of Vzz holds 0.76 electrons, and the two across it 0.62 each on average. These counts move charge from anions to cations, so they compare only between sites with like neighbours, and to about 0.03 electron. In our tests an imbalance of under 0.2 electron followed the gradient poorly.", "At Sr, a coarser mesh of k-points may change the gradient by up to a quarter, or by 0.04 × 10²¹ V/m² where it is small."]}, "run_times": {"this_property": ["r²SCAN single point with electric field gradients, 2 runs (5 atoms): 14 s (1,600 k-points) and 20 s (3,087 k-points) on 4 vCPUs (Intel Xeon).", "r²SCAN single point (5 atoms, 864 k-points): 11 s on 4 vCPUs (Intel Xeon).", "Together these used 3.0 vCPU-minutes."]}}